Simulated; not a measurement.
{"formula": "K4Ag3O6", "space_group": "C2/m", "property": "electric field gradients and quadrupole couplings", "method": {"name": "r²SCAN", "program": "dft", "known_error": "In our tests on 74 crystals, none a known magnet or with a U, 83 quadrupole couplings lay typically 10% from the measured ones, but small ones can be far off, and in four salts with nearly degenerate d orbitals Fe's Mössbauer splittings were mostly 1.6 to 3 times too large."}, "notes": ["The gradients are for atoms at rest. Vzz is the tensor's principal value of largest size. A coupling is the size of eQVzz/h, for the isotope's tabulated quadrupole moment Q (Stone, IAEA, INDC(NDS)-0833, 2021). A site's number counts its element's sites in the structure's order.", "The gradients are those of the magnetic state, whose order, uneven filling of the orbitals or slight distortion can give a site a gradient or an asymmetry that the structure's symmetry forbids. Where it makes a site's atoms differ, the largest is given. An NQR line leaves out the hyperfine field of that order, which would split it.", "The remaining notes are on the crystal's structure and ground state.", "r²SCAN can choose the wrong magnetic order, or give one to a crystal that really has none."], "caution": "Some of these results are doubtful; see the notes after them.", "structure": {"cell": {"a": 8.936, "b": 6.246, "c": 8.666, "beta": 93.32}, "sites": [["K", "4i", 0.3242, 0, 0.6261], ["K", "4i", 0.3554, 0, 0.0995], ["Ag", "2a", 0, 0, 0], ["Ag", "4i", 0.0467, 0, 0.3261], ["O", "4h", 0, 0.2087, 0.5], ["O", "8j", 0.0876, 0.2176, 0.1501]], "relaxed_in": "r²SCAN", "starting_structure": "a guess, made by putting other elements into another crystal's structure, and relaxing or resizing it with learned potentials"}, "values": {"sites": {"K1": {"Vzz_1e21_V_per_m2": 1.03, "asymmetry": 0.73, "Vzz_axis": "at 72° to its shortest bond (to O)", "isotope": "39K", "quadrupole_coupling_size_MHz": 1.51, "highest_NQR_line_MHz": 0.819}, "K2": {"Vzz_1e21_V_per_m2": 2.98, "asymmetry": 0.5, "Vzz_axis": "at 78° to its shortest bond (to O)", "isotope": "39K", "quadrupole_coupling_size_MHz": 4.35, "highest_NQR_line_MHz": 2.26}, "Ag1": {"Vzz_1e21_V_per_m2": -3.83, "asymmetry": 0.89}, "Ag2": {"Vzz_1e21_V_per_m2": 9.07, "asymmetry": 0.87}, "O1": {"Vzz_1e21_V_per_m2": 11.2, "asymmetry": 0.86, "isotope": "17O", "quadrupole_coupling_size_MHz": 6.96, "highest_NQR_line_MHz": 1.88}, "O2": {"Vzz_1e21_V_per_m2": -12.4, "asymmetry": 0.45, "isotope": "17O", "quadrupole_coupling_size_MHz": 7.69, "highest_NQR_line_MHz": 2.23}}}, "ground_state": {"method": "r²SCAN", "program": "dft", "energy_above_hull_meV_per_atom": 7, "magnetic_order": "antiferromagnetic"}, "notes_on_the_results": {"notes": ["Where the asymmetry is near 1, Vzz's sign and axis say little.", "The remaining notes are on the crystal's structure and ground state.", "In r²SCAN, a gap as narrow as this crystal's is often half the real one, or less."]}, "run_times": {"this_property": ["r²SCAN single point with electric field gradients (26 atoms, 96 k-points, spin-polarised): 52 s on 16 vCPUs (Intel Xeon)."]}}